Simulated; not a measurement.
{"formula": "HgCd2O3", "space_group": "R-3m", "property": "point defect", "of": {"defect": "Cd on Hg's site"}, "method": {"name": "HSE06 supercell at one k-point, with the atoms held where r²SCAN left them after a search in PBEsol, and corrected for its size", "program": "VASP 6.6.1, with our DFT code for the band gap and the permittivities, and pydefect 0.10.1 for the correction", "known_error": "This sort of defect wasn't checked systematically, but donors' levels deeper than 0.1 eV were 0.3 eV from measured ones on average, and anion vacancies' 0.5 eV."}, "notes": ["Charges from +2 to −2 were calculated, in a supercell of 54 atoms whose images lie 10.3 Å apart. There, at one mean-value k-point, away from Γ, VASP relaxed 14 defect structures with PBEsol, and then, with r²SCAN, the best at each charge that the defect held. A relaxation stops, often at its first step in the second functional, once it is predicted to gain under 4 meV more in the first or 8 meV in the second, and that gain is counted. One that runs out of steps may have up to 50 meV left. The size correction (after Kumagai and Oba) uses a static permittivity of 11.8 to 12.6 by axis.", "An electron that might trap itself beside it wasn't sought. Only the nearest neighbours are listed, so longer bonds may be left out.", "The remaining notes are on the crystal's structure and ground state.", "The gap of an oxide of Zn, Cd, In or tetravalent Sn in r²SCAN is often half the real one."], "structure": {"cell": {"a": 3.42, "c": 26.827}, "sites": [["Hg", "3a", 0, 0, 0], ["Cd", "6c", 0, 0, 0.2161], ["O", "3b", 0, 0, 0.5], ["O", "6c", 0, 0, 0.0736]], "relaxed_in": "r²SCAN", "starting_structure": "a calculated one from the Alexandria database"}, "values": {"host_band_gap_eV": 1.31, "stable_charges": [0], "transition_levels": []}, "ground_state": {"method": "r²SCAN", "program": "our DFT code", "energy_above_hull_meV_per_atom": 7, "magnetic_order": "none"}, "notes_on_the_results": {"notes": ["VASP then ran HSE06 on one of the defect's structures and on the perfect cell, with the atoms held. Those are the states that were stable in r²SCAN or might become so, and the hybrid hasn't tested any other charge. The valence-band top is the perfect cell's highest level, moved by r²SCAN's step from its k-point to the true top, and the gap of 1.3 eV is HSE06's by our DFT code. These values leave out spin–orbit coupling, which widens the ground state's gap by 0.03 eV.", "The defect is neutral at every Fermi level, with no level found in the gap. No positive state was found to be stable in the gap. No negative state was found to be stable in the gap.", "Counting from the valence-band top, the study from r²SCAN's energies, in the same gap, has no level in the gap.", "At a charge of 0, it has 2 O at 1.98 Å, where Hg had 2 O at 1.98 Å."]}, "run_times": {"this_property": ["Our DFT code, r²SCAN single point (6 atoms, 98 k-points): 15 s on 4 vCPUs (Intel Xeon).", "Our DFT code, HSE06 single point with band energies, 2 runs (6 atoms, 169 k-points): 24 s (bands at 1 k-point) and 40 s (bands at 3 k-points) on 16 vCPUs (AMD EPYC).", "Our DFT code, r²SCAN single point with band energies (6 atoms, 432 k-points, bands at 4 k-points): 6 s on 4 vCPUs (AMD EPYC).", "Our DFT code, r²SCAN DFPT Γ-point phonons, permittivity and Born charges with their ground state (6 atoms, 512 k-points, 1,352-point k-mesh for the density and further k-points of its own for the field's response): 15 min on 4 vCPUs (Intel Xeon Platinum 8488C).", "pydefect, finite-size charge corrections, 13 runs: 2 to 3 s each on 4 vCPUs, summing to 27 s.", "Its runs, timed or not, include those on the perfect crystal, and the semilocal search for the defect's structures."]}}